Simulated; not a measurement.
{"formula": "YCoIn2", "space_group": "Cmcm", "property": "Bader charges", "method": {"name": "r²SCAN, with Bader's analysis of the density", "program": "our DFT code", "known_error": "In our tests on over 100 crystals, our DFT code's and VASP's mean charges of an element differed by 0.01 e in the median, and by about 0.3 e at most, in perchlorates, where our DFT code's match a calculation with all the electrons."}, "notes": ["A Bader charge is not an oxidation state: in a salt it's usually smaller, and in an alloy it also counts how the atoms share the space.", "Our own script averages the atoms' charges, and gives any maximum of the density on a bond between two like atoms of a non-metal or metalloid to those atoms.", "Electrons between the atoms, as in an electride, count as an atom's unless the density has a maximum there.", "The remaining notes are on the crystal's structure and ground state.", "r²SCAN puts the magnetic metals Cr, Fe and Co too low in energy beside many of their compounds, so one that has been made can seem unstable, most of all where that element is among its competing phases.", "r²SCAN can give a metal moments that are too large, or that the real one lacks, and can choose the wrong order."], "values": {"mean_charges_e": {"Y": 1.6, "Co": -0.71, "In": -0.45}, "mean_basin_volumes_Å3": {"Y": 17.0, "Co": 18.1, "In": 24.7}}, "structure": {"cell": {"a": 4.195, "b": 10.739, "c": 7.507}, "sites": [["Y", "4c", 0, 0.0687, 0.25], ["Co", "4c", 0, 0.7834, 0.25], ["In", "8f", 0, 0.3571, 0.0507]], "relaxed_in": "r²SCAN", "starting_structure": "a calculated one from the Alexandria database"}, "ground_state": {"method": "r²SCAN", "program": "our DFT code", "energy_above_hull_meV_per_atom": 110, "magnetic_order": "antiferromagnetic"}, "run_times": {"this_property": ["Our DFT code, r²SCAN single point with Bader charges (16 atoms, 270 k-points, spin-polarised): 49 s on 16 vCPUs (AMD EPYC)."]}}